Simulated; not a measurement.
{"formula": "Ag15P4S16Cl3", "space_group": "I-43d", "property": "band gap under pressure", "method": {"name": "r²SCAN, from cells of slightly less and more volume with the shape and atoms relaxed, at 0 K", "program": "dft", "known_error": "In our tests of r²SCAN on nine mostly stiff crystals without moments, the gap's dE/d ln V was on average 1.0 eV from the measured one and its dE/dP 7 meV per GPa, though a soft crystal's error per GPa can be many times that."}, "notes": ["The remaining notes are on the crystal's structure and ground state.", "r²SCAN puts Cu's and Ag's filled d levels too high, so such a compound's gap is typically 0.6 to 1.1 eV too narrow, and can close."], "caution": "Some of these results are doubtful; see the notes after them.", "structure": {"cell": {"a": 14.917}, "sites": [["Ag", "12a", 0.375, 0, 0.25], ["Ag", "48e", 0.033, 0.3774, 0.1611], ["P", "16c", 0.2002, 0.2002, 0.2002], ["S", "16c", 0.0289, 0.0289, 0.0289], ["S", "48e", 0.0224, 0.1033, 0.656], ["Cl", "12b", 0.875, 0, 0.25]], "relaxed_in": "r²SCAN", "starting_structure": "a measured one from the Crystallography Open Database"}, "values": {"gap_slope_with_pressure_meV_per_GPa": 35.9, "gap_slope_with_log_volume_eV": -1.96, "least_direct_gap_slope_with_log_volume_eV": -2.63, "hydrostatic_bulk_modulus_GPa": 54.7}, "ground_state": {"method": "r²SCAN", "program": "dft", "energy_above_hull_meV_per_atom": 3, "band_gap_eV": 1.73, "magnetic_order": "none"}, "notes_on_the_results": {"notes": ["With 2% less and more volume (steps of 0.02 in ln V), and the shape and atoms relaxed, the pressure changes by +1.15 and −1.04 GPa, which is a bulk modulus of 54.7 GPa.", "The r²SCAN gap changes by +38 meV when squeezed and by −41 meV when stretched, so dE/d ln V is −1.96 eV and dE/dP is 35.9 meV per GPa.", "The least direct gap changes by +54 meV when squeezed and by −51 meV when stretched, so its dE/d ln V is −2.63 eV and its dE/dP is 48.1 meV per GPa.", "Its elastic constants didn't settle whether the structure is mechanically stable, and these results are for it with its symmetry kept."]}, "run_times": {"this_property": ["r²SCAN relaxation in a fixed cell, 3 runs (76 atoms, 3×3×3 k-mesh): from 51 s (1 step) to 1.9 min (5 steps) on 16 vCPUs (Intel Xeon), summing to 4.5 min.", "r²SCAN single point with band energies, 4 runs (76 atoms, 2×2×2 k-mesh, bands at 17 k-points): 77 s to 2.3 min each on 16 vCPUs (Intel Xeon), summing to 7.2 min.", "Together these used 3.1 vCPU-hours."]}}